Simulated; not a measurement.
{"formula": "CrSn2O5", "space_group": "P-1", "property": "Bader charges", "method": {"name": "r²SCAN+U (U = 1 eV on Cr), with Bader's analysis of the density", "program": "our DFT code", "known_error": "In our tests on over 100 crystals, our DFT code's and VASP's mean charges of an element differed by 0.01 e in the median, and by about 0.3 e at most, in perchlorates, where our DFT code's match a calculation with all the electrons."}, "notes": ["Sites are numbered by element in the order of the structure's list, and are given only where an element's atoms differ by 0.05 e or more.", "A Bader charge is not an oxidation state: in a salt it's usually smaller, and in an alloy it also counts how the atoms share the space.", "Our own script averages the atoms' charges, and gives any maximum of the density on a bond between two like atoms of a non-metal or metalloid to those atoms.", "Electrons between the atoms, as in an electride, count as an atom's unless the density has a maximum there.", "The values leave out spin–orbit coupling.", "The remaining notes are on the crystal's structure and ground state.", "r²SCAN+U can choose the wrong magnetic order, or give one to a crystal that really has none.", "With a U, an order of the d orbitals can distort a crystal far more than it really does."], "caution": "The crystal's structure or ground state is in some doubt; see the notes after the results.", "values": {"mean_charges_e": {"Cr": 1.58, "Sn": 2.5, "O": -1.32}, "charges_of_unlike_sites_e": {"Cr1": 1.63, "Cr2": 1.53}, "mean_basin_volumes_Å3": {"Cr": 10.1, "Sn": 10.7, "O": 13.4}}, "structure": {"cell": {"a": 5.45, "b": 5.788, "c": 7.447, "alpha": 107.42, "beta": 94.76, "gamma": 114.88}, "sites": [["Cr", "1a", 0, 0, 0], ["Cr", "1b", 0, 0, 0.5], ["Sn", "2i", 0.3609, 0.7314, 0.2777], ["Sn", "2i", 0.3641, 0.7373, 0.783], ["O", "2i", 0.0196, 0.3668, 0.1611], ["O", "2i", 0.2334, 0.0085, 0.2327], ["O", "2i", 0.2657, 0.8409, 0.5479], ["O", "2i", 0.3426, 0.3728, 0.6472], ["O", "2i", 0.4322, 0.1725, 0.9373]], "relaxed_in": "r²SCAN+U (U = 1 eV on Cr)", "starting_structure": "a calculated one from the Open Quantum Materials Database"}, "ground_state": {"method": "r²SCAN+U", "program": "our DFT code", "energy_above_hull_meV_per_atom": 206, "magnetic_order": "antiferromagnetic"}, "notes_on_the_results": {"notes": ["The remaining notes are on the crystal's structure and ground state.", "The crystal's relaxation began in space group C2/c with 16 atoms in the primitive cell, and didn't keep that symmetry.", "The ground state's Fermi level lies about 1.0 eV above a gap of about 0.4 eV, with 4 electrons between them for every 32 atoms.", "The crystal comes out as a metal with its U, which suits insulators: a U favours moments, and an order of charges or orbitals that would open a gap can be missed."]}, "run_times": {"this_property": ["Our DFT code, r²SCAN+U single point with Bader charges (32 atoms, 240 k-points, spin-polarised): 3.4 min on 16 vCPUs (AMD EPYC)."]}}